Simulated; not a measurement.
{"formula": "K2Mg2SbAs", "space_group": "P4mm", "property": "band gap", "method": {"name": "HSE06, without phonons or spin–orbit coupling, but for the values that name the coupling", "program": "dft", "known_error": "In our tests on 150 semiconductors to which it gave 1 to 4 eV, HSE06 missed the measured gap by 0.3 eV on average, and was up to about 1 eV too narrow in ionic ones."}, "notes": ["The change that spin–orbit coupling makes to the gap is from HSE06 made self-consistent with it.", "In our tests on 16 gaps under 4 eV, HSE06 with the coupling was 0.2 eV narrower than measured on average, and it can be 1 eV narrower in an ionic crystal."], "structure": {"cell": {"a": 4.663, "c": 7.961}, "sites": [["K", "1a", 0, 0, 0], ["K", "1b", 0.5, 0.5, 0.2871], ["Mg", "2c", 0.5, 0, 0.6594], ["Sb", "1a", 0, 0, 0.4486], ["As", "1b", 0.5, 0.5, 0.8415]], "relaxed_in": "r²SCAN+rVV10", "starting_structure": "a calculated one from the Open Quantum Materials Database"}, "values": {"band_gap_eV": 1.77, "gap_type": "indirect, but nearly direct", "valence_top_at": "Z", "conduction_bottom_at": "Γ", "least_direct_gap_eV": 1.79, "least_direct_gap_at": "Γ", "band_gap_with_spin_orbit_eV": 1.6, "least_direct_gap_with_spin_orbit_eV": 1.63}, "ground_state": {"method": "r²SCAN+rVV10", "program": "dft", "energy_above_hull_meV_per_atom": 15, "band_gap_eV": 1.6, "band_gap_with_spin_orbit_eV": 1.45, "magnetic_order": "none"}, "run_times": {"this_property": ["HSE06 single point with band energies (6 atoms, 75 k-points, bands at 4 k-points): 15 s on 16 vCPUs (Intel Xeon).", "HSE06 single point (6 atoms, 32 k-points): 8 s on 16 vCPUs (Intel Xeon).", "HSE06+SOC single point (6 atoms, 32 k-points): 32 s on 16 vCPUs (Intel Xeon).", "Together these used 15 vCPU-minutes."]}}